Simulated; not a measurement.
{"material": "R-3c Ga₂O₃(01-12) on P6₃/mmc Ru(10-11)", "what": "A dielectric film's permittivity, and the inverse capacitance of its ideal interface, calculated in r²SCAN+rVV10", "check_against_measurements": "The interface capacitance from this method failed its check against measurements, so it is only an ideal, abrupt interface's and shouldn't be taken for a real device's. On six measured capacitors it did worse than guessing, being about 60 m²/F too low for two of amorphous Al₂O₃, for which sapphire stood in, and from 7 too low to 9 too high for the others. The permittivities were far better than guessing, but also missed the bars that were set beforehand: the static one through a few crystals with soft modes, and the electronic one narrowly.", "cell": {"method": "Both lattices are from r²SCAN+rVV10 in VASP, and the electrode is strained to fit the film. This is the pair's smallest fit, whose faces needn't be those that would grow. The learned potential PET-MAD, with D3's dispersion, relaxed 32 placings and chose the endings and how the two lie. r²SCAN+rVV10 in our DFT code then relaxed the stack to 0.01 eV/Å, within any symmetry that it nearly had, and with the electrode's last 3 Å held where that potential left it. The DFT runs have no spin. It wasn't searched for unstable modes, and nothing tests whether the two would react.", "film": {"bulk_lattice_lengths_A": [4.985, 4.985, 13.421], "atoms": 120, "thickness_between_outer_atoms_A": 20.5, "plane_at_the_interface_before_relaxing": "4 Ga and 4 O"}, "electrode": {"bulk_lattice_lengths_A": [2.699, 2.699, 4.267], "atoms": 40, "thickness_between_outer_atoms_A": 8.4, "plane_at_the_interface_before_relaxing": "8 Ru", "strain_in_the_plane": "+2.5% and −1.5%"}, "shortest_distance_across": "2.06 Å, from the electrode's Ru to the film's O"}, "definitions": "The permittivity is along the film's normal. For a film of thickness t, 1/C per area is t/(ε ε₀) plus this one interface's inverse capacitance, and a capacitor's other interface adds its own. t counts from where the film would begin if all its atoms had the density of its middle, and each Å by which that plane is moved into the film adds 11.29/ε m²/F. A negative value only means that the film acts thinner than t. The added oxide thickness is the same quantity in Å of SiO₂. The electrode's imperfect screening is included. A small part of that, the Fermi level's rise within its bands, was worked out from its levels outside the program. Here t counts from 1.12 Å above the electrode's highest atom. Our DFT code's own output counts t from the input's dielectric_boundary, midway between the two sides, and lacks that small part, so it prints another value.", "with_relaxed_ions": {"method": "r²SCAN+rVV10, on 5×3 k-points with 0.15 eV of Gaussian smearing. A charged sheet over the film draws in 3×10¹² electrons per cm², and the values come from a straight line through the potential's change in the film. The ions relax in its field, at 0 K, with the film free along its normal and in shear but clamped in its plane. Constant forces cancel those that the first relaxation left.", "program": "Our DFT code (PAW, 500 eV)", "known_error": "The permittivity was a median of 4% from measurements at room temperature, on 39 crystals, but four of the five measured above 30 came out 18 to 110% too high. The inverse capacitance failed its check, and in trials on about 40 stacks a thicker film, a tighter relaxation or an electrode's finer k-mesh moved it by up to 0.8 m²/F, but for one that then fell into another structure.", "errors_from_the_lines_bend_and_any_leak_alone": {"permittivity": 0.07, "inverse_capacitance_m2_per_F": 0.05}, "static_permittivity": 13.7, "inverse_interface_capacitance_m2_per_F": -1.8, "added_oxide_thickness_A": -0.6}, "with_frozen_ions": {"method": "r²SCAN+rVV10, on 5×3 k-points with 0.15 eV of Gaussian smearing. A charged sheet over the film draws in 3×10¹² electrons per cm², and the values come from a straight line through the potential's change in the film. The ions are frozen.", "program": "Our DFT code (PAW, 500 eV)", "known_error": "The permittivity was 5% too high on average, against 36 measured crystals. This inverse capacitance wasn't compared with measurements. A k-mesh twice as fine moved it by up to 0.3 m²/F on ten electrodes. VASP repeated it within 0.5 on five of the six stacks that had a value in both codes.", "errors_from_the_lines_bend_and_any_leak_alone": {"permittivity": 0.01, "inverse_capacitance_m2_per_F": 0.1}, "electronic_permittivity": 4.03, "inverse_interface_capacitance_m2_per_F": -1.4, "added_oxide_thickness_A": -0.5}, "bulk_crystal": {"method": "The dielectric response of the film's bulk crystal in r²SCAN+rVV10, along the film's normal, at 0 K and in a fixed cell", "program": "our DFT code", "known_error": "Against measurements, the electronic value was 5% too high on average (41 crystals). The static one was a median of 5% off (43), but up to 60% too high where a mode is soft, and over three times too high in rutile.", "pressure_at_this_lattice_GPa": -1.2, "static_permittivity": 13.9, "electronic_permittivity": 4.04}, "structure": {"about": "As relaxed above. The first 120 atoms are the film's.", "cell_in_the_plane_A": [[0.0, 5.32], [-9.971, 0.0]], "symbols": "O O Ga Ga O O Ga Ga O O O O Ga Ga O O Ga Ga O O O O Ga Ga O O Ga Ga O O O O Ga Ga O O Ga Ga O O O O Ga Ga O O Ga Ga O O O O Ga Ga O O Ga Ga O O O O Ga Ga O O Ga Ga O O O O Ga Ga O O Ga Ga O O O O Ga Ga O O Ga Ga O O O O Ga Ga O O Ga Ga O O O O Ga Ga O O Ga Ga O O O O Ga Ga O O Ga Ga O O Ru Ru Ru Ru Ru Ru Ru Ru Ru Ru Ru Ru Ru Ru Ru Ru Ru Ru Ru Ru Ru Ru Ru Ru Ru Ru Ru Ru Ru Ru Ru Ru Ru Ru Ru Ru Ru Ru Ru Ru", "positions_A": "-1.84 1.16 36.53; -0.84 3.82 36.53; -0.26 0.27 36.12; -2.43 2.93 36.12; -3.56 4.40 35.56; -4.12 1.74 35.56; -2.63 0.57 34.75; -10.03 3.23 34.75; -0.87 5.16 34.31; -1.81 2.50 34.31; -4.32 3.39 32.97; -3.35 0.73 32.97; -2.59 2.63 32.59; -0.09 5.29 32.59; -1.08 1.43 31.82; -1.61 4.09 31.82; -0.10 2.90 31.08; -2.58 0.24 31.08; -3.35 2.14 30.75; -4.32 4.80 30.74; -1.83 0.40 29.31; -0.85 3.06 29.31; -0.10 4.96 28.98; -2.59 2.30 28.98; -3.57 3.77 28.22; -4.10 1.11 28.22; -2.59 5.24 27.46; -0.10 2.58 27.46; -0.85 4.48 27.12; -1.83 1.82 27.12; -4.33 2.74 25.70; -3.35 0.08 25.70; -2.59 1.98 25.36; -0.10 4.64 25.36; -1.08 0.78 24.60; -1.61 3.45 24.60; -0.10 2.25 23.84; -2.59 4.91 23.84; -3.35 1.50 23.50; -4.32 4.16 23.50; -1.83 5.08 22.08; -0.87 2.41 22.08; -0.10 4.32 21.75; -2.61 1.66 21.74; -3.57 3.13 20.97; -4.12 0.48 20.99; -2.59 4.60 20.21; -0.13 1.91 20.25; -0.86 3.83 19.88; -1.85 1.17 19.86; -4.33 2.12 18.40; -3.37 4.81 18.49; -2.68 1.24 18.09; -10.01 3.96 18.18; -1.13 0.03 17.29; -1.59 2.66 17.34; -0.18 1.57 16.52; -2.04 4.03 16.14; -3.59 1.09 15.98; -3.97 3.77 16.02; -6.83 1.16 36.53; -5.83 3.82 36.53; -5.25 0.27 36.12; -7.41 2.93 36.12; -8.54 4.40 35.56; -9.10 1.74 35.56; -7.61 0.57 34.75; -5.04 3.23 34.75; -5.86 5.16 34.31; -6.80 2.50 34.31; -9.30 3.39 32.97; -8.34 0.73 32.97; -7.58 2.63 32.59; -5.08 5.29 32.59; -6.07 1.43 31.82; -6.59 4.09 31.82; -5.09 2.90 31.08; -7.57 0.24 31.08; -8.34 2.14 30.75; -9.30 4.80 30.75; -6.82 0.40 29.31; -5.84 3.06 29.31; -5.08 4.96 28.98; -7.58 2.30 28.98; -8.55 3.77 28.22; -9.09 1.11 28.22; -7.57 5.24 27.46; -5.08 2.58 27.46; -5.84 4.48 27.12; -6.82 1.82 27.12; -9.31 2.73 25.70; -8.33 0.07 25.70; -7.58 1.98 25.36; -5.08 4.64 25.36; -6.06 0.78 24.60; -6.60 3.45 24.60; -5.09 2.25 23.83; -7.58 4.91 23.84; -8.33 1.49 23.50; -9.31 4.15 23.50; -6.81 5.07 22.08; -5.84 2.42 22.08; -5.07 4.31 21.74; -7.57 1.66 21.75; -8.56 3.12 20.99; -9.09 0.46 21.00; -7.55 4.57 20.24; -5.08 1.94 20.19; -5.83 3.82 19.87; -6.81 1.17 19.87; -9.34 2.08 18.50; -8.31 4.74 18.50; -7.65 1.32 18.17; -4.97 3.94 18.12; -6.06 0.00 17.34; -6.56 2.74 17.32; -5.46 1.48 16.36; -7.50 4.27 16.53; -8.37 0.80 16.35; -9.25 3.46 16.35; -1.55 3.73 6.00; -4.27 3.73 6.28; -2.69 2.40 7.94; -5.38 2.40 8.24; -3.88 3.74 9.99; -1.60 2.41 10.33; -5.02 2.40 12.05; -2.75 3.73 12.38; -1.18 2.38 14.04; -3.88 2.44 14.42; -6.54 5.06 6.00; -9.26 5.06 6.28; -7.67 3.73 7.94; -0.39 3.73 8.24; -8.85 5.06 9.98; -6.55 3.73 10.32; -0.11 3.73 12.03; -7.74 5.04 12.37; -6.26 3.75 14.05; -8.89 3.70 14.31; -1.55 1.07 6.00; -4.27 1.07 6.28; -2.69 5.06 7.94; -5.38 5.06 8.24; -3.89 1.07 10.01; -1.59 5.07 10.33; -5.04 5.06 12.06; -2.73 1.08 12.38; -1.20 5.06 14.01; -3.93 5.07 14.43; -6.54 2.40 6.00; -9.26 2.40 6.28; -7.67 1.07 7.94; -0.39 1.07 8.24; -8.85 2.41 9.99; -6.58 1.07 10.31; -0.04 1.08 12.00; -7.76 2.41 12.38; -6.18 1.09 13.97; -8.79 1.05 14.30"}, "run_times": ["structure search with the learned potential PET-MAD and D3 (160 atoms): 478 s on 16 vCPUs (AMD EPYC).", "r²SCAN+rVV10 relaxation of the stack in our DFT code (160 atoms): 473 s on 32 vCPUs (AMD EPYC).", "r²SCAN+rVV10 gating of the stack with frozen ions in our DFT code (160 atoms): 587 s on 32 vCPUs (AMD EPYC).", "r²SCAN+rVV10 gating of the stack with relaxed ions in our DFT code (160 atoms): 1,937 s on 60 vCPUs (AMD EPYC).", "r²SCAN+rVV10 dielectric response of the bulk crystal in our DFT code (10 atoms): 63 s on 16 vCPUs (AMD EPYC)."]}